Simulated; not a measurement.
{"material": "amorphous Al₂O₃ on monolayer WSe₂", "family": "amorphous insulators on monolayer channels", "design": {"channel": "WSe2", "host": "Al", "guest": null, "share": 0.4, "nitrogen": 0}, "what": "one periodic stack of amorphous Al₂O₃ and monolayer WSe₂, with two interfaces", "formula": "Al58W12H8O91Se24", "method": "A stack is periodic, with one perfect trigonal prismatic sheet of 12 formula units between the two faces of a film of the insulator. The film was melted and quenched alone by the learned potential PET-MAD, with every mass set to 25 u, and four hydrogens on each face, which extra anions balance (two H₂O in an oxide). Restraints kept it within 21 Å, the anions apart, and each hydrogen on an anion near its face. That potential, with D3's dispersion, laid the sheet on the film and set the stack's height. Then r²SCAN+rVV10 relaxed its atoms for up to about eight steps at Γ, and r²SCAN at one other k-point lined up the sheet and the film's middle by the potentials at their atoms. The insulator's edges are medians over 6 cells of the glass alone, which PET-MAD quenched and r²SCAN relaxed. They are from PBE0 with 1/ε∞ of exact exchange, in one snapshot of PET-MAD's zero-point and 300 K vibrations. The sheet is cut from the 2H crystal, as r²SCAN+rVV10 relaxes that. Its edges are the free sheet's in HSE06, each moved as spin–orbit coupling moves r²SCAN's. The code is our DFT code, but for the crystal, the spin–orbit shifts and the glass's ε∞, which are VASP's.", "check_against_measurements": {"summary": "This method failed its check, against 20 barriers for holes by photoemission on MoS₂ and WS₂ of one or more layers. A change of insulator was 1.31 eV off (root mean square), where 0.5 was allowed and predicting no change gives 1.28. The values were 1.0 eV off, and the worst, one each of TiO₂ and ZnO, 2.5 eV. Three changes of channel on silica were 0.95 eV off, against 0.57. Six conduction edges by internal photoemission were from 0.4 eV too low to 1.4 eV too high. These figures are from before hydrogen was tethered to the anions in the melt. The channel's gap, which the barrier for electrons subtracts, is unchecked, as are the density, the permittivity and the bonds.", "properties": {}}, "caveats": ["The barriers rest on the dipoles of the film's faces, which the potential and the assumed amount of hydrogen set, and the standard errors leave that out. The potential feels no long-range field, and nothing keeps a film unpolarised. So a stack's barriers are for the film's middle, between faces whose own can differ by 2 eV. An insulator that is grown on a sheet may meet it quite differently, and its screening of the sheet's gap isn't included.", "A stack has a gap if r²SCAN gives it over 0.3 eV at its one k-point. The others are averaged in, and the mean is unsound if they are the majority.", "By our own rule, a cell is partly crystallised if its cations' strongest Bragg peak is over half a perfect crystal's. Glassy ones have 0.15 to 0.4 of it, and some lie between.", "The hybrid's gaps of these glasses can miss those of real films by about 2 eV either way. Silica's is 9.9 eV against a measured 8.9 (Afanas'ev and Stesmans, 2000).", "The quick quench leaves defects in some films, such as molecules of water, or silicon with under four anions."], "this_stack": {"electron_barrier_ev": 0.665, "hole_barrier_ev": 4.822, "r2scan_gap_at_one_k_point_ev": 2.289}, "mean_of_all_stacks": {"electron_barrier_ev": 1.333, "hole_barrier_ev": 4.154, "percent_with_a_gap": 100.0}, "partly_crystallised": false, "strongest_bragg_peak_of_the_cations": 0.175, "closest_pair_across_without_hydrogen": {"atoms": "Se–O", "angstrom": 3.04}, "hydrogens_on_no_anion": 0, "quench_ps": 14.4, "structure_from_learned_potential": {"lattice_angstrom": [[11.424, 0.0, 0.0], [-5.712, 9.894, 0.0], [0.0, 0.0, 25.341]], "sites_fractional": [["W", 0.1763, 0.6725, 0.0618], ["Se", 0.8434, 0.3393, 0.9958], ["Se", 0.8426, 0.3374, 0.1274], ["W", 0.3424, 0.0046, 0.0613], ["Se", 0.0098, 0.6717, 0.9959], ["Se", 0.0099, 0.6725, 0.1276], ["W", 0.1757, 0.1712, 0.0612], ["Se", 0.8435, 0.838, 0.9948], ["Se", 0.8416, 0.8375, 0.1265], ["W", 0.3421, 0.5041, 0.0605], ["Se", 0.0093, 0.172, 0.9956], ["Se", 0.0082, 0.1707, 0.1267], ["W", 0.5095, 0.8389, 0.0605], ["Se", 0.1757, 0.5061, 0.9962], ["Se", 0.1768, 0.5049, 0.1269], ["W", 0.5096, 0.3381, 0.0609], ["Se", 0.176, 0.005, 0.9957], ["Se", 0.1757, 0.0051, 0.1271], ["W", 0.6775, 0.6713, 0.0604], ["Se", 0.3424, 0.3372, 0.9953], ["Se", 0.3428, 0.3389, 0.1261], ["W", 0.8422, 0.0039, 0.0607], ["Se", 0.5097, 0.6715, 0.9952], ["Se", 0.5095, 0.6708, 0.1249], ["W", 0.6768, 0.1718, 0.061], ["Se", 0.3421, 0.8384, 0.9955], ["Se", 0.3441, 0.8388, 0.127], ["W", 0.8443, 0.5051, 0.0618], ["Se", 0.5096, 0.1713, 0.9955], ["Se", 0.51, 0.1719, 0.1265], ["W", 0.0093, 0.8382, 0.0614], ["Se", 0.6782, 0.5037, 0.9959], ["Se", 0.6762, 0.5048, 0.1263], ["W", 0.009, 0.3385, 0.0613], ["Se", 0.6765, 0.0054, 0.9948], ["Se", 0.6758, 0.0041, 0.1262], ["Al", 0.7085, 0.4324, 0.4419], ["O", 0.0819, 0.114, 0.4196], ["O", 0.8517, 0.463, 0.4804], ["O", 0.5914, 0.8858, 0.7821], ["Al", 0.9305, 0.362, 0.5], ["O", 0.8141, 0.2129, 0.8811], ["O", 0.5554, 0.7945, 0.2385], ["O", 0.5575, 0.9433, 0.5324], ["O", 0.5192, 0.5591, 0.6499], ["O", 0.548, 0.1852, 0.534], ["Al", 0.6483, 0.0054, 0.658], ["Al", 0.3498, 0.0988, 0.7661], ["Al", 0.1389, 0.4851, 0.8256], ["O", 0.6122, 0.3721, 0.6747], ["O", 0.3175, 0.4433, 0.5034], ["Al", 0.9162, 0.7407, 0.6525], ["O", 0.0995, 0.381, 0.8836], ["O", 0.0785, 0.8686, 0.3282], ["O", 0.951, 0.3866, 0.811], ["Al", 0.1475, 0.6411, 0.3968], ["O", 0.4177, 0.6462, 0.3319], ["O", 0.7934, 0.3212, 0.7197], ["O", 0.779, 0.2019, 0.5119], ["Al", 0.5798, 0.6999, 0.3693], ["O", 0.189, 0.3472, 0.3616], ["Al", 0.4868, 0.5333, 0.4806], ["O", 0.4266, 0.0163, 0.4504], ["Al", 0.0404, 0.0914, 0.7814], ["O", 0.0724, 0.6188, 0.3338], ["O", 0.1686, 0.9623, 0.4335], ["Al", 0.7244, 0.9209, 0.262], ["O", 0.9973, 0.2848, 0.6688], ["O", 0.4683, 0.554, 0.4121], ["O", 0.7633, 0.0855, 0.2567], ["O", 0.7324, 0.4289, 0.5814], ["O", 0.7786, 0.5565, 0.7422], ["O", 0.0406, 0.5086, 0.7239], ["O", 0.673, 0.159, 0.6269], ["Al", 0.9566, 0.2342, 0.8489], ["Al", 0.7113, 0.2583, 0.5684], ["Al", 0.1681, 0.088, 0.4734], ["O", 0.6877, 0.6681, 0.3324], ["O", 0.318, 0.3366, 0.7048], ["Al", 0.0393, 0.2332, 0.3921], ["Al", 0.4277, 0.9941, 0.5227], ["O", 0.3078, 0.2146, 0.506], ["Al", 0.7388, 0.9087, 0.756], ["O", 0.2674, 0.0457, 0.7022], ["O", 0.5757, 0.4385, 0.4788], ["O", 0.0256, 0.12, 0.8557], ["Al", 0.8672, 0.7889, 0.3098], ["Al", 0.3182, 0.5069, 0.3727], ["O", 0.8924, 0.9085, 0.3651], ["Al", 0.1821, 0.6698, 0.5436], ["Al", 0.1823, 0.4454, 0.4719], ["O", 0.1104, 0.557, 0.6103], ["O", 0.0679, 0.0062, 0.53], ["O", 0.6329, 0.8788, 0.3312], ["O", 0.8955, 0.0238, 0.6123], ["O", 0.3276, 0.8252, 0.2807], ["O", 0.7851, 0.4942, 0.38], ["Al", 0.9411, 0.6481, 0.4868], ["O", 0.8147, 0.9669, 0.5073], ["O", 0.3763, 0.2333, 0.24], ["O", 0.0188, 0.3146, 0.4494], ["O", 0.2252, 0.7674, 0.6914], ["Al", 0.6203, 0.2159, 0.6906], ["O", 0.6764, 0.031, 0.4269], ["Al", 0.9607, 0.0699, 0.5509], ["Al", 0.4832, 0.2925, 0.5222], ["O", 0.0621, 0.0955, 0.708], ["O", 0.9613, 0.1958, 0.7763], ["Al", 0.2247, 0.1688, 0.6808], ["Al", 0.7685, 0.3018, 0.8354], ["Al", 0.6325, 0.5172, 0.8405], ["O", 0.5284, 0.4872, 0.8943], ["O", 0.893, 0.9256, 0.7822], ["O", 0.8398, 0.8691, 0.2579], ["Al", 0.2073, 0.6406, 0.7405], ["O", 0.346, 0.7195, 0.5834], ["Al", 0.6635, 0.3154, 0.3466], ["O", 0.2426, 0.1695, 0.7874], ["Al", 0.6509, 0.7255, 0.6566], ["O", 0.2201, 0.1648, 0.6114], ["Al", 0.8333, 0.7375, 0.7657], ["Al", 0.8958, 0.5292, 0.3251], ["Al", 0.3274, 0.3531, 0.7767], ["Al", 0.9215, 0.5218, 0.592], ["O", 0.6788, 0.8083, 0.4227], ["O", 0.4661, 0.3819, 0.5759], ["O", 0.757, 0.6786, 0.8265], ["Al", 0.0669, 0.3716, 0.6056], ["O", 0.879, 0.1409, 0.3597], ["O", 0.0759, 0.8736, 0.6302], ["Al", 0.1529, 0.8735, 0.6935], ["O", 0.5671, 0.5616, 0.2357], ["Al", 0.0599, 0.9624, 0.3818], ["Al", 0.5702, 0.0971, 0.409], ["O", 0.6175, 0.1349, 0.3409], ["O", 0.5848, 0.3743, 0.3056], ["O", 0.9106, 0.3635, 0.5753], ["Al", 0.7813, 0.1787, 0.3116], ["O", 0.232, 0.5587, 0.4177], ["Al", 0.2548, 0.8707, 0.4428], ["Al", 0.7067, 0.0346, 0.4941], ["Al", 0.741, 0.7917, 0.4842], ["O", 0.309, 0.6007, 0.6942], ["Al", 0.1733, 0.0024, 0.5834], ["O", 0.3615, 0.9641, 0.7879], ["Al", 0.6149, 0.4017, 0.75], ["Al", 0.5203, 0.9872, 0.7728], ["Al", 0.9392, 0.1078, 0.6712], ["O", 0.7583, 0.6802, 0.6223], ["Al", 0.9538, 0.325, 0.737], ["O", 0.5059, 0.4449, 0.7849], ["Al", 0.5156, 0.7868, 0.5628], ["O", 0.6164, 0.2683, 0.4167], ["O", 0.3079, 0.9871, 0.5664], ["Al", 0.8839, 0.5046, 0.7134], ["O", 0.0164, 0.6648, 0.5492], ["O", 0.5739, 0.695, 0.5189], ["Al", 0.4555, 0.792, 0.2943], ["O", 0.2255, 0.4179, 0.792], ["O", 0.8481, 0.6242, 0.2846], ["O", 0.5161, 0.2214, 0.7475], ["O", 0.8273, 0.3531, 0.3132], ["O", 0.2464, 0.4187, 0.6121], ["Al", 0.7633, 0.9636, 0.3822], ["O", 0.6491, 0.1337, 0.809], ["O", 0.2865, 0.807, 0.5012], ["Al", 0.1932, 0.8032, 0.3194], ["O", 0.5475, 0.0328, 0.7036], ["O", 0.1065, 0.5094, 0.5115], ["O", 0.211, 0.6498, 0.807], ["O", 0.7183, 0.764, 0.7196], ["O", 0.9188, 0.5883, 0.6529], ["Al", 0.6157, 0.4723, 0.6196], ["O", 0.0714, 0.6976, 0.4412], ["Al", 0.6597, 0.5412, 0.2863], ["O", 0.7788, 0.0253, 0.7012], ["O", 0.6007, 0.84, 0.6267], ["Al", 0.2584, 0.6716, 0.6434], ["O", 0.274, 0.8111, 0.3813], ["O", 0.984, 0.7891, 0.7203], ["O", 0.8298, 0.7076, 0.4809], ["O", 0.6877, 0.3962, 0.826], ["Al", 0.2732, 0.3145, 0.564], ["Al", 0.3498, 0.4798, 0.668], ["O", 0.0723, 0.2512, 0.552], ["H", 0.5523, 0.706, 0.2331], ["H", 0.4495, 0.2744, 0.2662], ["H", 0.391, 0.1675, 0.2222], ["H", 0.4966, 0.4776, 0.2211], ["H", 0.5331, 0.5673, 0.9086], ["H", 0.1705, 0.3661, 0.8963], ["H", 0.9806, 0.0377, 0.8758], ["H", 0.677, 0.09, 0.8354]]}, "structure_after_r2scan": {"lattice_angstrom": [[11.424, 0.0, 0.0], [-5.712, 9.894, 0.0], [0.0, 0.0, 25.341]], "sites_fractional": [["W", 0.241, 0.6734, 0.0647], ["Se", 0.9072, 0.3394, 0.9995], ["Se", 0.907, 0.3391, 0.1316], ["W", 0.4071, 0.0063, 0.0647], ["Se", 0.0733, 0.6718, 0.999], ["Se", 0.0744, 0.6729, 0.1309], ["W", 0.2402, 0.172, 0.0657], ["Se", 0.9083, 0.8395, 0.9982], ["Se", 0.9072, 0.8385, 0.1306], ["W", 0.4074, 0.505, 0.0647], ["Se", 0.0743, 0.173, 0.9995], ["Se", 0.0724, 0.1715, 0.1311], ["W", 0.5735, 0.841, 0.0637], ["Se", 0.2409, 0.5057, 0.9995], ["Se", 0.2417, 0.5069, 0.1309], ["W", 0.5739, 0.3393, 0.0651], ["Se", 0.2404, 0.0066, 0.9991], ["Se", 0.2404, 0.0051, 0.1312], ["W", 0.7423, 0.6728, 0.064], ["Se", 0.4059, 0.3369, 0.9996], ["Se", 0.4073, 0.3389, 0.1312], ["W", 0.9068, 0.0048, 0.0646], ["Se", 0.5741, 0.6733, 0.9989], ["Se", 0.576, 0.6751, 0.1284], ["W", 0.7413, 0.1728, 0.0651], ["Se", 0.4061, 0.84, 0.9982], ["Se", 0.4074, 0.84, 0.1303], ["W", 0.9071, 0.5054, 0.0653], ["Se", 0.5751, 0.1733, 0.999], ["Se", 0.5739, 0.1724, 0.131], ["W", 0.0739, 0.8392, 0.0648], ["Se", 0.7408, 0.5045, 0.9987], ["Se", 0.7405, 0.5068, 0.1309], ["W", 0.0735, 0.3395, 0.0655], ["Se", 0.7416, 0.0076, 0.9983], ["Se", 0.74, 0.0042, 0.1303], ["Al", 0.6933, 0.4318, 0.4396], ["O", 0.0665, 0.1148, 0.4174], ["O", 0.8367, 0.4629, 0.4784], ["O", 0.5747, 0.8842, 0.7786], ["Al", 0.916, 0.3624, 0.4982], ["O", 0.7992, 0.217, 0.8798], ["O", 0.54, 0.7937, 0.2369], ["O", 0.5428, 0.9437, 0.5305], ["O", 0.5044, 0.5597, 0.6484], ["O", 0.5329, 0.1859, 0.5324], ["Al", 0.6329, 0.0062, 0.6565], ["Al", 0.3357, 0.1002, 0.7648], ["Al", 0.1272, 0.4891, 0.8248], ["O", 0.5968, 0.3722, 0.673], ["O", 0.3024, 0.4452, 0.5017], ["Al", 0.9014, 0.7411, 0.651], ["O", 0.0836, 0.3913, 0.8838], ["O", 0.0572, 0.8641, 0.3265], ["O", 0.9386, 0.3888, 0.8092], ["Al", 0.1315, 0.643, 0.3938], ["O", 0.4032, 0.6492, 0.3304], ["O", 0.7791, 0.3222, 0.7179], ["O", 0.7642, 0.2026, 0.5104], ["Al", 0.5649, 0.7025, 0.3677], ["O", 0.1738, 0.3498, 0.3604], ["Al", 0.472, 0.5339, 0.4788], ["O", 0.4121, 0.0167, 0.4485], ["Al", 0.0249, 0.0929, 0.7808], ["O", 0.0575, 0.6201, 0.3309], ["O", 0.154, 0.964, 0.4312], ["Al", 0.7097, 0.92, 0.2585], ["O", 0.9822, 0.2853, 0.6672], ["O", 0.4527, 0.5566, 0.4106], ["O", 0.748, 0.0843, 0.255], ["O", 0.7176, 0.4296, 0.5795], ["O", 0.7642, 0.5585, 0.739], ["O", 0.0262, 0.5099, 0.7222], ["O", 0.6585, 0.1596, 0.6251], ["Al", 0.9438, 0.2396, 0.8489], ["Al", 0.6965, 0.2592, 0.5666], ["Al", 0.1536, 0.0898, 0.4711], ["O", 0.6729, 0.6663, 0.3329], ["O", 0.3033, 0.338, 0.7039], ["Al", 0.024, 0.2337, 0.3899], ["Al", 0.4122, 0.9938, 0.5209], ["O", 0.2925, 0.2158, 0.5046], ["Al", 0.7248, 0.9097, 0.7545], ["O", 0.2525, 0.0472, 0.7009], ["O", 0.5594, 0.4375, 0.4763], ["O", 0.0145, 0.1287, 0.8533], ["Al", 0.8525, 0.7874, 0.3083], ["Al", 0.3037, 0.5097, 0.3706], ["O", 0.8778, 0.9101, 0.3634], ["Al", 0.1669, 0.6701, 0.5413], ["Al", 0.1678, 0.447, 0.4692], ["O", 0.0967, 0.5582, 0.6081], ["O", 0.0545, 0.0077, 0.5282], ["O", 0.6181, 0.8786, 0.3297], ["O", 0.8837, 0.0231, 0.6111], ["O", 0.313, 0.8267, 0.2782], ["O", 0.7717, 0.4926, 0.378], ["Al", 0.926, 0.6484, 0.4844], ["O", 0.8012, 0.9688, 0.5056], ["O", 0.3236, 0.1294, 0.2835], ["O", 0.0036, 0.3151, 0.4476], ["O", 0.2104, 0.7683, 0.6892], ["Al", 0.6055, 0.2172, 0.6889], ["O", 0.6621, 0.0317, 0.4251], ["Al", 0.9468, 0.0705, 0.5495], ["Al", 0.4683, 0.293, 0.5205], ["O", 0.0483, 0.0987, 0.7071], ["O", 0.9434, 0.195, 0.7755], ["Al", 0.2101, 0.1704, 0.6797], ["Al", 0.7543, 0.3029, 0.8332], ["Al", 0.6209, 0.5178, 0.8397], ["O", 0.5241, 0.4805, 0.8955], ["O", 0.8789, 0.9266, 0.7799], ["O", 0.8224, 0.8655, 0.2564], ["Al", 0.1931, 0.6418, 0.7385], ["O", 0.3316, 0.7206, 0.5811], ["Al", 0.6488, 0.3145, 0.3445], ["O", 0.2289, 0.1704, 0.7864], ["Al", 0.6364, 0.7257, 0.6548], ["O", 0.2067, 0.1663, 0.6102], ["Al", 0.8194, 0.7386, 0.7639], ["Al", 0.8809, 0.5288, 0.3221], ["Al", 0.3131, 0.3544, 0.776], ["Al", 0.9067, 0.5226, 0.5898], ["O", 0.6643, 0.8101, 0.4213], ["O", 0.4518, 0.3835, 0.5738], ["O", 0.744, 0.6783, 0.8243], ["Al", 0.0524, 0.3723, 0.6039], ["O", 0.8641, 0.1419, 0.3577], ["O", 0.0613, 0.8746, 0.6284], ["Al", 0.1388, 0.8751, 0.6916], ["O", 0.5442, 0.5628, 0.2396], ["Al", 0.0461, 0.9643, 0.379], ["Al", 0.5551, 0.0964, 0.4067], ["O", 0.6041, 0.1348, 0.3391], ["O", 0.5649, 0.3695, 0.3046], ["O", 0.8963, 0.3648, 0.5736], ["Al", 0.7666, 0.1791, 0.309], ["O", 0.2167, 0.5617, 0.4154], ["Al", 0.2397, 0.872, 0.4405], ["Al", 0.6922, 0.0356, 0.4923], ["Al", 0.7274, 0.7936, 0.4824], ["O", 0.2943, 0.6019, 0.6921], ["Al", 0.1594, 0.004, 0.5818], ["O", 0.3469, 0.9648, 0.7863], ["Al", 0.6018, 0.4027, 0.7495], ["Al", 0.5058, 0.9878, 0.7714], ["Al", 0.9247, 0.1084, 0.6699], ["O", 0.7433, 0.6797, 0.6205], ["Al", 0.9395, 0.3258, 0.7361], ["O", 0.4915, 0.4457, 0.7843], ["Al", 0.5013, 0.7876, 0.5609], ["O", 0.602, 0.2677, 0.4147], ["O", 0.294, 0.9882, 0.5651], ["Al", 0.8694, 0.5055, 0.7112], ["O", 0.0014, 0.665, 0.5468], ["O", 0.5597, 0.6962, 0.5173], ["Al", 0.4412, 0.7941, 0.2922], ["O", 0.2093, 0.4182, 0.7903], ["O", 0.8287, 0.6209, 0.2827], ["O", 0.5012, 0.2222, 0.7459], ["O", 0.8124, 0.3529, 0.3105], ["O", 0.232, 0.4195, 0.6107], ["Al", 0.7497, 0.9643, 0.38], ["O", 0.6342, 0.1335, 0.8075], ["O", 0.2708, 0.8085, 0.4993], ["Al", 0.1791, 0.8079, 0.3164], ["O", 0.5326, 0.0342, 0.7019], ["O", 0.0918, 0.5095, 0.5095], ["O", 0.1988, 0.6527, 0.8048], ["O", 0.7049, 0.7655, 0.7175], ["O", 0.9047, 0.5891, 0.6507], ["Al", 0.6008, 0.4724, 0.6179], ["O", 0.0567, 0.6984, 0.4391], ["Al", 0.6409, 0.5376, 0.2866], ["O", 0.7637, 0.0258, 0.6993], ["O", 0.586, 0.8406, 0.6249], ["Al", 0.2442, 0.6731, 0.6412], ["O", 0.2579, 0.813, 0.3788], ["O", 0.9705, 0.7899, 0.7185], ["O", 0.8137, 0.7068, 0.4791], ["O", 0.675, 0.3973, 0.8217], ["Al", 0.2583, 0.3155, 0.5623], ["Al", 0.3351, 0.4805, 0.6667], ["O", 0.0577, 0.2517, 0.5508], ["H", 0.5362, 0.704, 0.2328], ["H", 0.404, 0.2189, 0.2884], ["H", 0.3488, 0.0906, 0.2551], ["H", 0.4785, 0.4872, 0.2192], ["H", 0.5367, 0.5558, 0.9165], ["H", 0.1515, 0.3857, 0.9045], ["H", 0.0369, 0.0942, 0.8839], ["H", 0.6629, 0.0923, 0.8348]]}, "definitions": "The barrier for holes is the channel's valence edge less the insulator's, and that for electrons is the insulator's conduction edge less the channel's. By our own rule, the glass's valence edge passes over one filled level for every 20 anions, which in oxides usually puts it 0.2 to 0.7 eV under the highest, and with nitrogen can put it further. Its conduction edge passes over up to as many empty levels that are spread over fewer than ten atoms.", "run_times": ["r²SCAN and HSE06 on the channel in our DFT code, 2 runs (3 to 12 atoms): 24 to 45 s each on 16 vCPUs (AMD EPYC, Intel Xeon).", "melt, quench and vibrations of the glass with PET-MAD, 6 runs (125 atoms): 1,840 to 2,189 s each on 4 vCPUs (Intel Xeon).", "r²SCAN relaxation of the glass in our DFT code, 6 runs (125 atoms): 111 to 282 s each on 16 vCPUs (AMD EPYC, Intel Xeon).", "levels of the glass in our DFT code, once with HSE06 and twice with dielectric-dependent PBE0, 6 runs (125 atoms): 141 to 354 s each on 16 vCPUs (AMD EPYC, Intel Xeon).", "melt and quench of the film with PET-MAD, 16 runs (157 atoms): 1,715 to 5,771 s each on 4 vCPUs (AMD EPYC).", "relaxation of the sheet on the film with PET-MAD and D3, 16 runs (193 atoms): 597 to 921 s each on 4 vCPUs (AMD EPYC).", "r²SCAN+rVV10 relaxation of the stack in our DFT code, 16 runs (193 atoms): 70 to 779 s each on 16 vCPUs (AMD EPYC, Intel Xeon)."]}